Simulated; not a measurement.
{"formula": "La5Cu4Ag", "space_group": "P4/mmm", "property": "Bader charges", "method": {"name": "r²SCAN, with Bader's analysis of the density", "program": "our DFT code", "known_error": "In our tests on over 100 crystals, our DFT code's and VASP's mean charges of an element differed by 0.01 e in the median, and by about 0.3 e at most, in perchlorates, where our DFT code's match a calculation with all the electrons."}, "notes": ["A Bader charge is not an oxidation state: in a salt it's usually smaller, and in an alloy it also counts how the atoms share the space.", "Our own script averages the atoms' charges, and gives any maximum of the density on a bond between two like atoms of a non-metal or metalloid to those atoms.", "Electrons between the atoms, as in an electride, count as an atom's unless the density has a maximum there."], "values": {"mean_charges_e": {"La": 1.22, "Cu": -1.23, "Ag": -1.2}, "mean_basin_volumes_Å3": {"La": 24.2, "Cu": 24.6, "Ag": 29.4}}, "structure": {"cell": {"a": 3.666, "c": 18.539}, "sites": [["La", "1a", 0, 0, 0], ["La", "2g", 0, 0, 0.1959], ["La", "2g", 0, 0, 0.3901], ["Cu", "2h", 0.5, 0.5, 0.0983], ["Cu", "2h", 0.5, 0.5, 0.2943], ["Ag", "1d", 0.5, 0.5, 0.5]], "relaxed_in": "r²SCAN", "starting_structure": "a calculated one from the Alexandria database"}, "ground_state": {"method": "r²SCAN", "program": "our DFT code", "energy_above_hull_meV_per_atom": 44, "magnetic_order": "none"}, "run_times": {"this_property": ["Our DFT code, r²SCAN single point with Bader charges (10 atoms, 392 k-points): 60 s on 4 vCPUs (AMD EPYC)."]}}